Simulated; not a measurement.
{"formula": "In3GaO6", "space_group": "R-3", "property": "point defect", "of": {"defect": "Sn on In's site"}, "method": {"name": "r²SCAN supercell at one k-point, searched from several starting structures in PBEsol, corrected for its size, and set against HSE06's band edges", "program": "VASP 6.6.1, with our DFT code for the band edges and the permittivity, and pydefect 0.10.1 for the correction", "known_error": "Twenty donors' levels were 0.15 eV from measured ones on average, but the seven deeper than 0.1 eV were 0.4 off and the worst 1.4; formation energies were 0.5 eV off for Schottky and Frenkel pairs, nearly all in halides, and a like calculation of neutral oxygen vacancies was 0.8 eV off."}, "notes": ["Charges from +1 to −1 were calculated, in a supercell of 80 atoms whose images lie 10.6 Å apart. There, at one mean-value k-point, away from Γ, VASP relaxed eight defect structures with PBEsol, and then, with r²SCAN, the best at each charge that the defect held. A relaxation stops, often at its first step in the second functional, once it is predicted to gain under 4 meV more in the first or 8 meV in the second, and that gain is counted. One that runs out of steps may have up to 50 meV left. The size correction (after Kumagai and Oba) uses a static permittivity of 10.4 to 11.8 by axis.", "The remaining notes are on the crystal's structure and ground state.", "The gap of an oxide of Zn, Cd, In or tetravalent Sn in r²SCAN is often half the real one."], "caution": "Some of these results are doubtful; see the notes after them.", "values": {"host_band_gap_eV": 3.0, "stable_charges": [1, 0], "transition_levels": [{"charges": "+1/0", "above_valence_band_eV": 2.97, "below_conduction_band_eV": 0.02, "kind": "shallow donor"}], "formation_energy_with_fermi_level_at_valence_band_top_eV": {"+1": -2.96, "0": 0.02}, "formation_energy_with_fermi_level_in_mid_gap_eV": -1.46, "growth_for_these_energies": {"favours_the_defect": "most", "chemical_potentials_from_elements_at_0_K_eV": {"Sn": 0.0, "In": -0.42}, "in_equilibrium_with": ["the phases into which the crystal would decompose, in its place", "elemental Sn", "solid InGaO₃ from the Materials Project", "solid SnO₂ from the Materials Project"]}}, "structure": {"cell": {"a": 8.94, "c": 10.578}, "sites": [["In", "18f", 0.0426, 0.2667, 0.2067], ["Ga", "3a", 0, 0, 0], ["Ga", "3b", 0, 0, 0.5], ["O", "18f", 0.0241, 0.2036, 0.4026], ["O", "18f", 0.0268, 0.185, 0.883]], "relaxed_in": "r²SCAN", "starting_structure": "a calculated one from the Alexandria database"}, "ground_state": {"method": "r²SCAN", "program": "our DFT code", "energy_above_hull_meV_per_atom": 20, "magnetic_order": "none"}, "notes_on_the_results": {"notes": ["Aligned by the mean electrostatic potential, HSE06's valence-band top lies 0.74 eV below r²SCAN's, and its conduction-band bottom 0.22 eV above r²SCAN's, whose gap is 2.03 eV with the supercell's settings. Unless it is said below, a deep level stays put while those edges move, so its depth changes by that edge's shift.", "The level (+1/0) is shallow: no deeper state of its electron was found by a search that began in PBEsol, and a hydrogen-like model with a calculated band mass of 0.22 free-electron masses binds it by roughly 0.023 eV.", "At a charge of +1, it has 6 O at 2.05 to 2.14 Å, where In had 6 O at 2.13 to 2.25 Å.", "These energies put the crystal 20 meV per atom above its competing phases of other formulas, which is within the functional's error, so it is taken as level with them, which narrows the chemical potentials' range or fixes them.", "At a charge of −1 the extra electrons spread widely from each of the search's usual starting structures that settled in PBEsol, whose conduction band lies too low. So four distorted starting structures were relaxed again at a k-point where that band lies 1.37 eV higher. None gave a settled structure with those electrons localised in the gap. A DX centre isn't ruled out.", "O₂ is taken as no richer than at 1000 K and 1 bar, and all else is at 0 K. With the Fermi level less than 2.96 eV above the valence-band top its energy is below zero, so it would form until it had pushed the Fermi level back.", "Only the nearest neighbours are listed, so longer bonds may be left out. HSE06 often makes so wide a gap too narrow, by a few tenths of an eV or, in the widest, by over 2 eV, so levels may lie further from one edge or both than is given, and one just inside the true gap may be missed. The edges' error also passes into the formation energies of charged states, and of those with a shallow or localised carrier."]}, "run_times": {"this_property": ["Our DFT code, r²SCAN single point (20 atoms, 54 k-points): 14 s on 4 vCPUs (Intel Xeon).", "Our DFT code, HSE06 single point with band energies (20 atoms, 54 k-points, bands at 2 k-points): 84 s on 16 vCPUs (AMD EPYC).", "Our DFT code, r²SCAN single point with band energies (20 atoms, 81 k-points, bands at 4 k-points): 14 s on 4 vCPUs (AMD EPYC).", "Our DFT code, r²SCAN DFPT Γ-point phonons, permittivity and Born charges with their ground state (20 atoms, 54 k-points, further k-points of its own for the field's response): 79 s on 16 vCPUs (AMD EPYC).", "pydefect, finite-size charge corrections, 8 runs: 2 to 3 s each on 4 vCPUs (AMD EPYC), summing to 18 s.", "Its runs, timed or not, include those on the perfect crystal, and any on an element, but not those behind its hull of competing phases."]}}